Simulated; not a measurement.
{"formula": "CaY3Mg6", "space_group": "P2_1/m", "property": "plasma frequency and Fermi velocity", "method": {"name": "r²SCAN", "program": "The DFT code and BoltzTraP2 26.3.1", "known_error": "In our tests on 28 metals, its plasma frequencies missed the measured ones by 13% in the median and were mostly too high, most of all in the magnets Fe and FeSn, at 1.7 and 2.6 times the measured."}, "notes": ["BoltzTraP2 interpolated the bands from 2106 irreducible k-points. The sums over the Fermi surface are at 300 K, without spin–orbit coupling. The plasma frequency is Drude's, unscreened. All electrons are taken to have one mean free path λ, which isn't calculated. Correlations that make electrons heavier are left out.", "These are the figures of the magnetic order that is given, and can change much with that order."], "caution": "The crystal's structure or ground state is in some doubt; see the notes after the results.", "values": {"plasma_frequency_eV": 2.3, "rms_fermi_velocity_1e5_m_per_s": 2.93, "resistivity_times_mean_free_path_1e-16_ohm_m2": 29.9, "lowest_plasma_frequency_eV": 1.99, "highest_plasma_frequency_eV": 2.64, "resistivity_times_mean_free_path_along_best_axis_1e-16_ohm_m2": 24.0, "resistivity_times_mean_free_path_along_worst_axis_1e-16_ohm_m2": 37.9, "spin_polarisation_of_current_percent": -2}, "structure": {"cell": {"a": 9.346, "b": 5.334, "c": 11.364, "beta": 105.72}, "sites": [["Ca", "2e", 0.0518, 0.25, 0.3941], ["Y", "2e", 0.2499, 0.25, 0.9964], ["Y", "2e", 0.4596, 0.25, 0.6053], ["Y", "2e", 0.6445, 0.25, 0.2009], ["Mg", "2e", 0.1513, 0.25, 0.701], ["Mg", "2e", 0.3421, 0.25, 0.2933], ["Mg", "2e", 0.5597, 0.25, 0.9009], ["Mg", "2e", 0.7496, 0.25, 0.504], ["Mg", "2e", 0.8542, 0.25, 0.8051], ["Mg", "2e", 0.95, 0.25, 0.0943]], "relaxed_in": "r²SCAN", "starting_structure": "a calculated one from the Alexandria database"}, "ground_state": {"method": "r²SCAN", "program": "dft", "energy_above_hull_meV_per_atom": 41, "magnetic_order": "ferromagnetic", "kind_of_order_is_decided_in_this_method": false}, "notes_on_the_results": {"notes": ["The plasma frequency is 2.64 eV at 12° from a, 2.24 along b and 1.99 at 12° from the normal to the ab plane, with a root mean square of 2.30.", "The resistivity times λ is 24.0 × 10⁻¹⁶ Ω m² at 10° from a, 30.8 along b and 37.9 at 10° from the normal to the ab plane, with a harmonic mean of 29.9.", "The mean plasma frequency is 1.62 eV for the majority spin and 1.64 eV for the minority spin, which add in squares. In these sums the two spins have 0.33 and 0.32 states per eV and atom, with root-mean-square velocities of 2.88 and 2.98 × 10⁵ m/s. With one relaxation time, the current's spin polarisation is 2%, in favour of the minority spin.", "The remaining notes are on the crystal's structure and ground state.", "The magnetic order is undecided, since the lowest states are too close to rank with confidence. DFT often gives a metal weak moments that the real one lacks, so this one's may not be real."]}, "run_times": {"this_property": ["r²SCAN single point with band energies, 13 runs (20 atoms, 192 k-points, spin-polarised): from 65 s (bands at 44 k-points) to 3.0 min (bands at 320 k-points) on 16 vCPUs, summing to 22 min.", "BoltzTraP2, band interpolation and Boltzmann transport, 5 runs (20 atoms): from 3 s (22 bands, 44 irreducible k-points) to 22 s (23 bands, 2,106 irreducible k-points) on 4 vCPUs (Intel Xeon), summing to 38 s.", "Together these used 6.0 vCPU-hours."]}}